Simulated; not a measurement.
{"formula": "CrTiTaO6", "space_group": "P-31c", "property": "effective masses", "method": {"name": "r²SCAN+U without spin–orbit coupling or phonons, as the bare bands' conductivity masses, averaged over each edge's carriers at 300 K", "program": "The DFT code and BoltzTraP2 26.3.1"}, "notes": ["A carrier's mass is the harmonic mean over directions.", "The distance to the next band is the least at one k-point, among the states within 0.1 eV of the edge.", "Spin–orbit coupling on its heavy atoms can change the masses markedly.", "The moments are held in their order, which a real crystal may have lost at 300 K. Another order, even of nearly the same energy, can halve or double a heavy mass.", "These masses can depend strongly on the U, and with the same U two codes differed by a quarter in one of our tests. Real carriers in such a crystal may hop as small polarons, which are left out.", "Coordinates of k are in the reciprocal axes of the conventional cell.", "The remaining notes are on the crystal's structure and ground state.", "In our tests on oxides, the gap in r²SCAN with a U missed measured ones by 0.5 eV on average, and was about as often too wide as too narrow.", "r²SCAN+U can choose the wrong magnetic order, or give one to a crystal that really has none."], "caution": "Some of these results are doubtful; see the notes after them.", "values": {"electron_mass_mₑ": 1.7, "electron_masses_by_direction_mₑ": {"in the ab plane": 1.6, "along c": 2.1}, "electron_density_of_states_mass_mₑ": 6.0, "effective_density_of_conduction_states_at_300_K_per_cm3": 3.7e+20, "conduction_bottom_at": "near k = (0.19, −0.09, 0.22)", "distance_to_the_next_conduction_band_of_its_spin_eV": 0.0, "hole_mass_mₑ": 3.8, "hole_masses_by_direction_mₑ": {"in the ab plane": 6.3, "along c": 2.1}, "hole_density_of_states_mass_mₑ": 11, "effective_density_of_valence_states_at_300_K_per_cm3": 9e+20, "valence_top_at": "near k = (0.4, −0.18, 0.25)", "distance_to_the_next_valence_band_of_its_spin_eV": 0.07}, "structure": {"cell": {"a": 5.049, "c": 8.636}, "sites": [["Cr", "2b", 0, 0, 0], ["Ti", "2c", "1/3", "2/3", 0.25], ["Ta", "2d", "2/3", "1/3", 0.25], ["O", "12i", 0.0028, 0.3386, 0.1291]], "relaxed_in": "r²SCAN+U (U = 1 eV on Cr and 1.4 eV on Ti)", "starting_structure": "a calculated one from the Alexandria database"}, "ground_state": {"method": "r²SCAN+U", "program": "dft", "energy_above_hull_meV_per_atom": 106, "magnetic_order": "antiferromagnetic"}, "notes_on_the_results": {"notes": ["The remaining notes are on the crystal's structure and ground state.", "Another structure of this formula, one from the Materials Project in space group P4_2nm, lies 106 meV per atom below the crystal."], "on_the_method": {"known_error": "We have no test on magnets or on bands as narrow as its holes', whose masses depend strongly on the functional and the U, and whose real carriers often hop as small polarons."}}, "run_times": {"this_property": ["r²SCAN+U single point with band energies, 6 runs (18 atoms, 320 k-points, spin-polarised): from 11 s (bands at 2 k-points) to 48 s (bands at 320 k-points) on 16 vCPUs (AMD EPYC), summing to 2.7 min.", "BoltzTraP2, band interpolation and Boltzmann transport (18 atoms, 10 bands, 515 irreducible k-points): 10 s on 4 vCPUs (Intel Xeon).", "Together these used 44 vCPU-minutes."]}}